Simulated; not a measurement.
{"material": "amorphous Ti₅₉Ta₄₁ oxide", "family": "optical oxide films and glasses", "design": {"base": "Ti", "second": "Ta", "second_percent": 41, "third": null, "third_percent": 0, "fourth": null, "fourth_percent": 0}, "nominal_atomic_percent": {"O": 68.8, "Ta": 12.79, "Ti": 18.41}, "method": "The learned potential PET-MAD-S 1.6 cooled 6 melts of about 97 atoms (starting temperature 3900 to 4100 K) at 86 to 90 K/ps, with its pressure corrected to DFT's, to 45% of their starting temperature, and then to 300 K in a few ps. r²SCAN+rVV10 then relaxed each glass's atoms and volume at 0 K. Springs kept the hot anions from pairing. So fast a quench leaves more disorder than a real glass has, and the composition may really crystallise or unmix. VASP then calculated the cells in r²SCAN+rVV10 at one k-point, without spin. A cell counts as relaxed if no force is over 0.15 eV/Å. A learned potential proposes how the ions follow a strain or a field, and directions in which it slides are pinned. That can leave one cell's modulus a fifth too high. The moduli are Voigt's averages, an upper bound. Neighbours are counted within 1.32 times the cation's usual distance to its three nearest anions, and their means are over the cations. The mean bond length averages each kind of bond's median. The formation energy is from the elements' crystals and molecules, whose runs had their own cutoff and k-meshes, with no correction. The electrons' responses are plain r²SCAN's. The spectrum is of independent electrons on a finer mesh, with the empty bands raised by HSE06's shift. Tauc's line is fitted where α is 30,000 to 200,000 per cm, and no gap is given where it ends well below the cells' lowest transitions. The index is at 633 nm, from ε∞ in a finite field, with that spectrum's dispersion.", "check_against_measurements": {"summary": "Against measurements on dense films and bulk glasses of oxides and oxynitrides, this method's mean error, and its root-mean-square error in a change, were: density 1% low and 5% (45 cases); Young's modulus 18% low and 21% (29 cases); index 1% high and 3% (34 cases); dielectric constant κ 3% low and 37% (76 cases); Tauc gap 13% low and 23% (31 cases, and 1 with no value). Over amorphous materials of all sorts, they were 1% high and 2% for 50 bond lengths, and 1% high and 13% for 53 coordination numbers. No formation energy or thermal conductivity was compared.", "properties": {"density": {"bar": "met", "least_change_taken_as_resolved": "12%"}, "Young's modulus": {"bar": "missed, with an error in a change of 21% (23% among films), against a bar of 11% and 64% for predicting no change", "least_change_taken_as_resolved": "26%"}, "refractive index": {"bar": "missed, with an error in a change of 4.1% among films, against a bar of 3.5% and 19% for predicting no change", "least_change_taken_as_resolved": "7%"}, "dielectric constant κ": {"bar": "missed, with an error in a change of 37% (45% among films), against a bar of 15% and 90% for predicting no change", "least_change_taken_as_resolved": "57%"}, "Tauc gap": {"bar": "missed, with an error in a change of 23%, against a bar of 9% and 39% for predicting no change", "least_change_taken_as_resolved": "26%"}, "mean bond length": {"bar": "missed, with an error in a change of 2.7% among films, against a bar of 2% and 22% for predicting no change", "least_change_taken_as_resolved": "4%"}, "mean coordination number": {"bar": "missed, with an error in a change of 13% (15% among films), against a bar of 10% and 69% for predicting no change", "least_change_taken_as_resolved": "17%"}}}, "density_g_per_cm3": {"mean": 5.683, "standard_error": 0.09, "cells": 6}, "youngs_modulus_gpa": {"mean": 100.119, "standard_error": 3.909, "cells": 6}, "refractive_index": {"mean": 2.262, "standard_error": 0.016, "cells": 4}, "static_dielectric_constant": {"mean": 24.038, "standard_error": 1.264, "cells": 4}, "tauc_gap_ev": {"mean": 4.174, "standard_error": 0.052, "cells": 4}, "mean_coordination": {"mean": 5.593, "standard_error": 0.067, "cells": 6}, "mean_bond_length_angstrom": {"mean": 1.945, "standard_error": 0.005, "cells": 6}, "formation_energy_ev_per_atom": {"mean": -3.162, "standard_error": 0.004, "cells": 6}, "reuss_lower_bound_on_youngs_modulus_gpa": 79.728, "neighbours": {"O": {"Ta": {"number": 1.075, "median_distance_angstrom": 1.963}, "Ti": {"number": 1.464, "median_distance_angstrom": 1.931}}, "Ta": {"O": {"number": 5.824, "median_distance_angstrom": 1.963}}, "Ti": {"O": {"number": 5.435, "median_distance_angstrom": 1.931}}}, "spectrum": {"note": "Near and below the gap it includes the defect states that so fast a quench leaves.", "photon_energy_ev": [3.2, 3.7, 4.2, 4.7, 5.2, 5.7, 6.2, 6.7, 7.2], "epsilon_2": [0.0, 0.0, 0.069, 1.012, 3.544, 5.71, 6.129, 5.974, 5.703]}, "notes_on_the_results": {"remarks": ["HSE06's highest filled and lowest empty levels at Γ, which may be a defect's, lie 4.20, 4.36, 4.21, 4.15 eV apart in the cells. It puts the six levels on each side of the gap 1.18 eV further apart, on average, than r²SCAN does.", "Tauc's line is fitted to the cells' mean r²SCAN spectrum of independent electrons, raised by that much, where α is 30,000 to 200,000 cm⁻¹. α first reaches 10,000 cm⁻¹ at 4.30 eV and 100,000 cm⁻¹ at 4.80 eV.", "The cells' own indices are 2.248, 2.225, 2.283, 2.293, and those cells' mean density is 5.675 g/cm³."]}, "run_times": ["melt and quench on the learned potential PET-MAD-S 1.6 (with VASP's single points, to correct its pressure), 2 runs (96 to 103 atoms): 7,412 to 14,691 s each on 4 vCPUs (AMD EPYC).", "r²SCAN+rVV10 relaxation in VASP, 6 runs (96 to 103 atoms): 533 to 8,308 s each on 16 vCPUs (AMD EPYC, Intel Xeon).", "r²SCAN response to a field in VASP, 4 runs (96 to 103 atoms): 867 to 3,500 s each on 16 vCPUs (AMD EPYC, Intel Xeon).", "r²SCAN+rVV10 force constants in VASP, 4 runs (96 to 103 atoms): 612 to 958 s each on 16 vCPUs (AMD EPYC).", "r²SCAN+rVV10 elastic constants in VASP, 6 runs (96 to 103 atoms): 899 to 1,619 s each on 16 vCPUs (AMD EPYC, Intel Xeon).", "HSE06 levels in VASP, 4 runs (96 to 103 atoms): 180 to 322 s each on 16 vCPUs (AMD EPYC, Intel Xeon).", "r²SCAN optical spectrum in VASP, 4 runs (96 to 103 atoms): 924 to 1,248 s each on 16 vCPUs (AMD EPYC).", "melt and quench on the learned potential PET-MAD-S 1.6, 4 runs (96 atoms): 8,002 to 9,063 s each on 4 vCPUs (AMD EPYC)."]}